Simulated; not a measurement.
{"material": "amorphous La₅₁Ti₃₂Al₁₇ oxide", "family": "optical oxide films and glasses", "design": {"base": "La", "second": "Al", "second_percent": 17, "third": "Ti", "third_percent": 32, "fourth": null, "fourth_percent": 0}, "nominal_atomic_percent": {"Al": 6.39, "La": 19.17, "O": 62.41, "Ti": 12.03}, "method": "One cell of this glass, which learned potentials quenched from the melt and DFT then relaxed. One cell's values scatter about the glass's. Springs kept the hot anions from pairing. So fast a quench leaves more disorder than a real glass has, and the composition may really crystallise or unmix. VASP then calculated the cells in r²SCAN+rVV10 at one k-point, without spin. A cell counts as relaxed if no force is over 0.15 eV/Å. A learned potential proposes how the ions follow a strain or a field, and directions in which it slides are pinned. That can leave one cell's modulus a fifth too high. The moduli are Voigt's averages, an upper bound. Neighbours are counted within 1.32 times the cation's usual distance to its three nearest anions, and their means are over the cations. The mean bond length averages each kind of bond's median. The formation energy is from the elements' crystals and molecules, whose runs had their own cutoff and k-meshes, with no correction. The electrons' responses are plain r²SCAN's. The spectrum is of independent electrons on a finer mesh, with the empty bands raised by HSE06's shift. Tauc's line is fitted where α is 30,000 to 200,000 per cm, and no gap is given where it ends well below the cells' lowest transitions. The index is at 633 nm, from ε∞ in a finite field, with that spectrum's dispersion.", "check_against_measurements": {"summary": "Against measurements on dense films and bulk glasses of oxides and oxynitrides, this method's mean error, and its root-mean-square error in a change, were: density 1% low and 5% (45 cases); Young's modulus 18% low and 21% (29 cases); index 1% high and 3% (34 cases); dielectric constant κ 3% low and 37% (76 cases); Tauc gap 13% low and 23% (31 cases, and 1 with no value). Over amorphous materials of all sorts, they were 1% high and 2% for 50 bond lengths, and 1% high and 13% for 53 coordination numbers. No formation energy or thermal conductivity was compared.", "properties": {"density": {"bar": "met", "least_change_taken_as_resolved": "12%"}, "Young's modulus": {"bar": "missed, with an error in a change of 21% (23% among films), against a bar of 11% and 64% for predicting no change", "least_change_taken_as_resolved": "26%"}, "refractive index": {"bar": "missed, with an error in a change of 4.1% among films, against a bar of 3.5% and 19% for predicting no change", "least_change_taken_as_resolved": "7%"}, "dielectric constant κ": {"bar": "missed, with an error in a change of 37% (45% among films), against a bar of 15% and 90% for predicting no change", "least_change_taken_as_resolved": "57%"}, "Tauc gap": {"bar": "missed, with an error in a change of 23%, against a bar of 9% and 39% for predicting no change", "least_change_taken_as_resolved": "26%"}, "mean bond length": {"bar": "missed, with an error in a change of 2.7% among films, against a bar of 2% and 22% for predicting no change", "least_change_taken_as_resolved": "4%"}, "mean coordination number": {"bar": "missed, with an error in a change of 13% (15% among films), against a bar of 10% and 69% for predicting no change", "least_change_taken_as_resolved": "17%"}}}, "known_limit": "In the comparison with measurements, five of nine films with much La or Zr had a calculated κ of 1.6 to 1.8 times the measured one, though two of LaLuO₃ had a third too little. So a rise in κ that comes from adding either may not be real.", "atoms_in_the_cell": {"Al": 6, "La": 20, "O": 63, "Ti": 12}, "density_g_per_cm3": 5.237, "youngs_modulus_gpa": 98.555, "mean_coordination": 6.079, "mean_bond_length_angstrom": 2.265, "formation_energy_ev_per_atom": -3.574, "static_dielectric_constant": 21.678, "refractive_index": 2.067, "tauc_gap_ev": 4.774, "bulk_modulus_gpa": 96.904, "shear_modulus_gpa": 37.037, "electronic_dielectric_constant": 4.122, "hse06_gap_between_levels_at_gamma_ev": 4.657, "failures": [], "structure_from_the_learned_potential": {"cubic_cell_side_angstrom": 11.288, "positions_angstrom": {"Al": [[4.506, 1.98, 4.151], [3.657, 6.312, 1.419], [1.506, 1.146, 8.332], [7.895, 5.927, 10.781], [3.229, 3.732, 10.777], [9.672, 4.334, 8.79]], "La": [[5.074, 9.159, 10.377], [7.308, 3.243, 5.793], [1.353, 11.249, 4.014], [2.045, 3.173, 2.644], [5.232, 5.766, 9.21], [8.263, 8.056, 8.319], [5.011, 9.328, 2.986], [10.34, 1.715, 11.272], [1.651, 7.045, 4.196], [6.251, 4.319, 1.754], [7.544, 0.879, 2.293], [0.606, 3.706, 6.037], [9.006, 5.808, 3.509], [6.697, 2.475, 9.553], [9.365, 8.98, 4.837], [9.671, 0.579, 7.297], [1.688, 8.743, 1.067], [4.106, 8.49, 6.76], [11.118, 5.498, 0.402], [1.558, 6.291, 8.604]], "O": [[10.797, 6.965, 4.419], [0.594, 10.541, 11.195], [9.686, 3.938, 4.971], [0.223, 2.174, 4.185], [5.101, 10.653, 5.734], [7.307, 10.366, 3.9], [8.584, 8.063, 2.82], [10.904, 7.608, 1.203], [7.141, 9.988, 9.47], [4.071, 7.977, 0.953], [4.193, 5.001, 0.371], [4.513, 6.049, 2.929], [11.053, 4.897, 7.841], [1.288, 1.667, 9.994], [4.288, 6.262, 5.715], [2.771, 1.714, 4.368], [6.774, 7.243, 10.306], [0.298, 1.836, 7.304], [8.538, 10.287, 1.117], [3.713, 7.498, 8.926], [9.868, 11.236, 9.571], [5.729, 1.438, 7.457], [6.172, 7.249, 7.447], [1.103, 10.685, 8.493], [3.334, 10.826, 0.17], [5.791, 8.177, 4.8], [10.604, 8.936, 7.937], [3.186, 2.232, 0.507], [1.938, 6.348, 1.782], [9.507, 8.9, 10.488], [4.565, 3.288, 5.566], [4.394, 10.331, 8.414], [0.902, 8.051, 10.1], [4.317, 3.318, 9.459], [2.361, 4.784, 4.42], [6.174, 1.505, 4.489], [4.451, 3.407, 3.05], [2.843, 4.505, 7.484], [10.882, 4.092, 2.314], [3.051, 1.629, 7.608], [4.424, 0.556, 2.786], [6.832, 4.509, 10.636], [6.493, 5.203, 4.544], [11.146, 10.393, 5.721], [8.403, 1.168, 5.531], [2.509, 10.454, 6.267], [8.961, 5.908, 9.357], [5.897, 2.128, 0.826], [1.794, 4.719, 10.483], [8.054, 3.282, 2.997], [8.531, 5.732, 1.1], [10.795, 9.699, 2.839], [8.085, 1.128, 10.971], [2.647, 9.14, 3.323], [8.246, 7.029, 5.735], [9.743, 1.412, 2.235], [1.697, 7.907, 6.631], [5.873, 4.162, 7.64], [7.996, 10.084, 6.583], [10.126, 3.741, 10.4], [8.644, 3.038, 8.07], [1.225, 1.07, 1.722], [5.783, 10.654, 0.898]], "Ti": [[6.945, 11.192, 5.435], [6.433, 6.76, 5.64], [4.157, 3.313, 7.454], [1.897, 0.65, 0.112], [9.989, 2.855, 3.369], [9.676, 8.884, 1.663], [11.1, 9.492, 9.693], [4.284, 4.95, 4.486], [4.631, 0.831, 1.046], [4.346, 0.289, 7.175], [8.399, 10.58, 10.58], [1.011, 9.631, 6.928]]}}, "structure_relaxed_by_dft": {"cubic_cell_side_angstrom": 11.276, "positions_angstrom": {"Al": [[4.498, 1.975, 4.14], [3.636, 6.303, 1.417], [1.504, 1.147, 8.315], [7.878, 5.936, 10.782], [3.222, 3.734, 10.761], [9.667, 4.324, 8.785]], "La": [[5.062, 9.149, 10.368], [7.276, 3.229, 5.79], [1.345, 11.248, 4.011], [2.031, 3.174, 2.636], [5.215, 5.76, 9.197], [8.252, 8.058, 8.322], [5.0, 9.309, 2.975], [10.34, 1.706, 0.035], [1.661, 7.054, 4.192], [6.251, 4.324, 1.75], [7.521, 0.875, 2.307], [0.612, 3.713, 6.027], [8.983, 5.796, 3.541], [6.703, 2.479, 9.532], [9.353, 8.962, 4.877], [9.657, 0.594, 7.294], [1.66, 8.737, 1.065], [4.106, 8.482, 6.75], [11.107, 5.502, 0.37], [1.541, 6.324, 8.571]], "O": [[10.795, 6.944, 4.428], [0.61, 10.526, 11.16], [9.669, 3.929, 4.946], [0.248, 2.211, 4.165], [5.093, 10.631, 5.726], [7.304, 10.352, 3.907], [8.56, 8.067, 2.867], [10.849, 7.603, 1.192], [7.125, 9.991, 9.463], [4.04, 7.971, 0.945], [4.188, 4.998, 0.368], [4.487, 6.068, 2.933], [11.038, 4.901, 7.83], [1.283, 1.674, 9.973], [4.313, 6.244, 5.727], [2.768, 1.722, 4.372], [6.76, 7.245, 10.293], [0.311, 1.831, 7.266], [8.58, 10.286, 1.113], [3.692, 7.486, 8.906], [9.869, 11.238, 9.566], [5.769, 1.405, 7.454], [6.159, 7.253, 7.451], [1.089, 10.682, 8.47], [3.356, 10.824, 0.137], [5.796, 8.169, 4.807], [10.612, 8.903, 7.905], [3.175, 2.24, 0.504], [1.912, 6.319, 1.774], [9.479, 8.897, 10.406], [4.568, 3.278, 5.563], [4.383, 10.311, 8.407], [0.878, 8.024, 10.11], [4.31, 3.321, 9.442], [2.361, 4.786, 4.418], [6.162, 1.494, 4.484], [4.457, 3.413, 3.057], [2.823, 4.509, 7.47], [10.879, 3.996, 2.209], [3.06, 1.627, 7.613], [4.416, 0.555, 2.792], [6.828, 4.51, 10.611], [6.506, 5.201, 4.518], [11.133, 10.397, 5.707], [8.397, 1.164, 5.52], [2.514, 10.462, 6.27], [8.983, 5.904, 9.388], [5.882, 2.121, 0.82], [1.8, 4.734, 10.451], [8.04, 3.267, 2.963], [8.467, 5.737, 1.132], [10.823, 9.665, 2.87], [8.08, 1.139, 10.966], [2.649, 9.141, 3.326], [8.239, 7.019, 5.761], [9.741, 1.351, 2.294], [1.716, 7.9, 6.6], [5.863, 4.158, 7.625], [7.998, 10.08, 6.595], [10.132, 3.709, 10.382], [8.626, 3.038, 8.06], [1.216, 1.059, 1.711], [5.789, 10.622, 0.931]], "Ti": [[6.938, 11.173, 5.444], [6.422, 6.745, 5.646], [4.133, 3.317, 7.453], [1.909, 0.663, 0.096], [9.978, 2.838, 3.35], [9.664, 8.881, 1.719], [11.09, 9.48, 9.661], [4.279, 4.939, 4.482], [4.632, 0.817, 1.046], [4.358, 0.285, 7.167], [8.396, 10.58, 10.567], [1.012, 9.63, 6.907]]}}, "run_times": ["melt and quench on the learned potential PET-MAD-S 1.6 (with VASP's single points, to correct its pressure), 6 runs (101 to 104 atoms): 5,690 to 7,862 s each on 4 vCPUs (AMD EPYC, Intel Xeon).", "r²SCAN+rVV10 relaxation in VASP, 6 runs (101 to 104 atoms): 678 to 3,840 s each on 16 vCPUs (AMD EPYC, Intel Xeon).", "r²SCAN response to a field in VASP, 4 runs (101 to 104 atoms): 2,315 to 5,054 s each on 16 vCPUs (AMD EPYC, Intel Xeon).", "r²SCAN+rVV10 force constants in VASP, 4 runs (101 to 104 atoms): 953 to 1,773 s each on 16 vCPUs (AMD EPYC, Intel Xeon).", "r²SCAN+rVV10 elastic constants in VASP, 6 runs (101 to 104 atoms): 1,427 to 3,590 s each on 16 vCPUs (AMD EPYC, Intel Xeon).", "HSE06 levels in VASP, 4 runs (101 to 104 atoms): 304 to 617 s each on 16 vCPUs (AMD EPYC, Intel Xeon).", "r²SCAN optical spectrum in VASP, 4 runs (101 to 104 atoms): 1,102 to 1,531 s each on 16 vCPUs (AMD EPYC, Intel Xeon)."]}